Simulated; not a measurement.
{"material": "amorphous Ti₃₇Hf₃₂Al₃₁ oxide", "nominal_atomic_percent": {"Al": 10.9, "Hf": 11.25, "O": 64.85, "Ti": 13.01}, "how_its_cells_were_made": "The learned potential PET-MAD-S 1.6 cooled 6 melts of about 100 atoms (starting temperature 4000 to 4300 K) at 88 to 95 K/ps, with its pressure corrected to DFT's, to 45% of their starting temperature, and then to 300 K in a few ps. VASP, in r²SCAN+rVV10 without spin, then relaxed each glass's atoms and volume at 0 K. Springs kept the hot anions from pairing. So fast a quench leaves more disorder than a real glass has, and the composition may really crystallise or unmix.", "cells": 6, "density": {"method": "The volume that VASP's r²SCAN+rVV10 gave after the learned potential's quench.", "known_error": "It was 4% from the measured density (root mean square) in 45 oxide glasses and dense films.", "g_per_cm3": 5.69}, "thermal_conductivity": {"method": "Calculated by the harmonic theory of Allen and Feldman, in r²SCAN+rVV10 without spin, by our plane-wave PAW DFT code. That relaxed each cell's atoms again at its volume, to 0.003 eV/Å, and found its force constants by perturbation theory, at 500 eV and Γ. They were interpolated to 4×4×4 wavevectors, with the long-ranged forces of the Born charges. A mode's diffusivity sums its couplings to the others by the heat flux, and we gave that sum's delta function a Gaussian's standard deviation of 1.3 meV, which is four spacings of the lower half of the modes. The modes have Bose–Einstein statistics, and the structure is frozen at every temperature. Anharmonicity, the long free paths of sound waves, any electrons' heat and a film's interfaces are left out.", "known_error": "It usually reads low, and it failed its check on films. For about 55 bulk oxide glasses at room temperature, it gave a median 0.8 of the measured value, and 0.65 to 1.1 for eight in ten. About a quarter of those were measured as diffusivities, which we multiplied by our own heat capacities. For 19 oxide and nitride films the median was 0.8 too, but that range was 0.5 to 1.6, and it predicted the changes between one laboratory's films no better than assuming none. In–Zn and In–Ga–Zn oxides read 0.45 to 0.75, and no oxide of Hf or Zr could be checked. Other temperatures are nearly unchecked, and the cold values can be much lower still, as Si₃N₄'s was at 100 K.", "numerical_tests": "In tests on three to fourteen oxide cells each, other k-points, a higher cutoff or HSE06 moved the value at 300 K by under 2%. Twice the atoms moved Al₂O₃'s by 2%, and SiO₂'s by −1 ± 8%. VASP's force constants, with our own sum, agreed within 3% in two cells.", "at_300_k_w_per_m_k": 0.97, "its_standard_error_over_the_cells": 0.01, "by_cell_at_300_k_w_per_m_k": {"1": 0.971, "2": 0.928, "3": 0.981, "4": 0.996, "5": 0.937, "6": 1.01}, "thermal_diffusivity_at_300_k_mm2_per_s": 0.379, "by_temperature_w_per_m_k": {"100 K": 0.405, "150 K": 0.606, "200 K": 0.765, "250 K": 0.883, "300 K": 0.97, "400 K": 1.08, "500 K": 1.15, "600 K": 1.19}}, "minimum_thermal_conductivity": {"method": "Cahill and Pohl's formula, for comparison, with the speeds of sound from Voigt's averages of VASP's r²SCAN+rVV10 elastic constants. For those a learned potential proposed how the ions follow a strain.", "known_error": "For about 75 oxides and nitrides, the value at 300 K was a median 1.0 times the measured one, and 0.7 to 1.6 for eight in ten. Such cells' Young's moduli average about a fifth under the measured ones, so the speeds are probably a tenth low.", "longitudinal_and_transverse_speeds_km_per_s": [5.82, 2.99], "at_300_k_w_per_m_k": 1.1, "at_high_temperature_w_per_m_k": 1.3}, "thermodynamics": {"method": "Our harmonic sums over the same r²SCAN+rVV10 modes of our DFT code, at constant volume.", "known_error": "They weren't checked against measurements. They leave out anharmonicity, expansion, the glass transition and the configurational entropy.", "heat_capacity_j_per_g_k": {"100 K": 0.159, "150 K": 0.257, "200 K": 0.338, "250 K": 0.402, "300 K": 0.449, "400 K": 0.512, "500 K": 0.549, "600 K": 0.571}, "vibrational_entropy_at_300_k_j_per_k_and_mole_of_atoms": 16.9, "zero_point_energy_mev_per_atom": 77.2}, "vibrations": {"method": "Our sums over the same harmonic r²SCAN+rVV10 modes and Allen–Feldman diffusivities of our DFT code, with the cells pooled. A participation ratio is 1 where all atoms share a mode's energy equally.", "known_error": "They weren't checked against measurements. In four cells of various glasses, VASP's wavenumbers agreed within about 5 cm⁻¹ (root mean square). So small a cell describes the lowest band poorly, and overstates a localised mode's participation ratio.", "columns": ["per cent of the modes", "their mean diffusivity in mm²/s", "per cent of the conductivity at 300 K", "their mean participation ratio at Γ", "per cent of the infrared intensity at Γ, by the Born charges of every cell"], "by_wavenumber_per_cm": {"0 to 50": [1.1, 1.117, 4.4, 0.11, 0.1], "50 to 100": [5.0, 0.548, 10.0, 0.18, 0.7], "100 to 150": [7.1, 0.409, 10.4, 0.24, 1.4], "150 to 200": [7.3, 0.392, 9.9, 0.39, 2.4], "200 to 250": [7.8, 0.385, 10.1, 0.43, 4.6], "250 to 300": [7.8, 0.387, 9.8, 0.43, 6.5], "300 to 350": [7.7, 0.37, 8.7, 0.44, 8.4], "350 to 400": [7.4, 0.364, 7.7, 0.44, 9.7], "400 to 450": [7.2, 0.34, 6.5, 0.41, 10.5], "450 to 500": [6.9, 0.323, 5.4, 0.41, 9.7], "500 to 550": [6.6, 0.304, 4.5, 0.37, 9.8], "550 to 600": [5.9, 0.289, 3.5, 0.34, 9.7], "600 to 650": [4.7, 0.29, 2.5, 0.32, 7.5], "650 to 700": [4.0, 0.296, 2.0, 0.31, 6.1], "700 to 750": [3.7, 0.321, 1.7, 0.29, 3.6], "750 to 800": [3.5, 0.303, 1.4, 0.25, 3.2], "800 to 850": [3.1, 0.256, 0.9, 0.19, 2.5], "850 to 900": [2.2, 0.222, 0.5, 0.12, 1.9], "900 to 950": [0.9, 0.21, 0.2, 0.08, 0.9], "950 to 1000": [0.3, 0.076, 0.0, 0.02, 0.5]}}, "dielectric_response": {"method": "Perturbation theory in r²SCAN+rVV10 by our DFT code, on a shifted 2×2×2 mesh, with the ions' part from the harmonic modes at Γ. One soft mode can dominate that part in a cell, so these are medians over every cell.", "known_error": "These weren't themselves checked against measurements. In 356 oxide cells both constants were a median 2% above those of a method in VASP, whose static constant erred by about 25% against measured oxides. That one was 1.6 to 1.8 times too high for five of nine films with much La or Zr, and only 0.4 to 0.6 of the four highest measured constants, those of Nb₂O₅, SrTa₂O₆, LaLuO₃ and a bismuth borate.", "electronic_dielectric_constant": 4.33, "static_dielectric_constant": 19.9, "mean_born_charges_e": {"Al": 3.1, "Hf": 5.04, "O": -2.34, "Ti": 4.77}}, "run_times": ["r²SCAN+rVV10 relaxation, perturbation theory with a field and Allen–Feldman sums in our DFT code, 6 runs (97 to 102 atoms): 521 to 597 s each on 16 vCPUs (AMD EPYC)."]}